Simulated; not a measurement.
{"formula": "NpMo6Se8", "space_group": "R-3", "property": "Bader charges", "method": {"name": "r²SCAN, with Bader's analysis of the density", "program": "our DFT code", "known_error": "In our tests on over 100 crystals, our DFT code's and VASP's mean charges of an element differed by 0.01 e in the median, and by about 0.3 e at most, in perchlorates, where our DFT code's match a calculation with all the electrons."}, "notes": ["Sites are numbered by element in the order of the structure's list, and are given only where an element's atoms differ by 0.05 e or more.", "A Bader charge is not an oxidation state: in a salt it's usually smaller, and in an alloy it also counts how the atoms share the space.", "Our own script averages the atoms' charges, and gives any maximum of the density on a bond between two like atoms of a non-metal or metalloid to those atoms.", "Electrons between the atoms, as in an electride, count as an atom's unless the density has a maximum there.", "The values leave out spin–orbit coupling.", "The remaining notes are on the crystal's structure and ground state.", "A partly filled 5f shell has several states in r²SCAN, and a calculation can end in one that is up to 0.1 eV per atom above the lowest, with another gap and another ranking of the magnetic orders. In our tests, r²SCAN's volumes for metals with moments on uranium, plutonium or americium ran from 6% too small to 15% too large.", "The ground state's moments on neptunium are the spins alone, without the orbital moments that spin–orbit coupling brings. The real moments on neptunium, and their order, may be quite different, and in many such metals they vanish.", "r²SCAN can give a metal moments that are too large, or that the real one lacks, and can choose the wrong order."], "caution": "The crystal's structure or ground state is in some doubt; see the notes after the results.", "values": {"mean_charges_e": {"Np": 1.84, "Mo": 0.82, "Se": -0.84}, "charges_of_unlike_sites_e": {"Se1": -0.79, "Se2": -0.86}, "mean_basin_volumes_Å3": {"Np": 22.4, "Mo": 14.2, "Se": 25.7}}, "structure": {"cell": {"a": 9.524, "c": 11.966}, "sites": [["Np", "3a", 0, 0, 0], ["Mo", "18f", 0.016, 0.1686, 0.4075], ["Se", "6c", 0, 0, 0.2406], ["Se", "18f", 0.0036, 0.6283, 0.7493]], "relaxed_in": "r²SCAN", "starting_structure": "a calculated one from the Materials Project"}, "ground_state": {"method": "r²SCAN", "program": "our DFT code", "energy_above_hull_meV_per_atom": 0, "magnetic_order": "antiferromagnetic", "kind_of_order_is_decided_in_this_method": false}, "notes_on_the_results": {"notes": ["The remaining notes are on the crystal's structure and ground state.", "The magnetic order is undecided, since the states that were compared may fill their orbitals differently.", "The ground state's Fermi level lies about 0.2 eV below a gap of about 0.9 eV, with 2 holes between them for every 30 atoms. DFT can miss strong correlation in the 5f bands of neptunium, so the real states at the Fermi level may be quite different."]}, "run_times": {"this_property": ["Our DFT code, r²SCAN single point with Bader charges, with its SCF unconverged (30 atoms, 144 k-points, spin-polarised): 14 min on 16 vCPUs (AMD EPYC).", "Our DFT code, r²SCAN single point with Bader charges (30 atoms, 144 k-points, spin-polarised): 43 min on 32 vCPUs (Intel Xeon).", "Together these used 27 vCPU-hours."]}}